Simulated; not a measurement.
{"formula": "Nb6O13", "space_group": "C2/m", "property": "band gap", "method": {"name": "HSE06, without phonons or spin–orbit coupling", "program": "dft", "known_error": "In our tests HSE06 closed several narrow gaps, of up to 0.3 eV, and an optical one of 0.75 eV. A zero can also be false where the real crystal has a lower symmetry."}, "notes": ["The calculation keeps the crystal's symmetry, so it could miss a gap that needs orbitals or charges to order, or atoms to pair."], "values": {"band_gap_eV": 0.0}, "structure": {"cell": {"a": 13.028, "b": 3.858, "c": 10.605, "beta": 103.14}, "sites": [["Nb", "4i", 0.0791, 0, 0.599], ["Nb", "4i", 0.1408, 0, 0.9736], ["Nb", "4i", 0.2109, 0, 0.3552], ["O", "2a", 0, 0, 0], ["O", "4i", 0.0752, 0, 0.3958], ["O", "4i", 0.1068, 0, 0.7983], ["O", "4i", 0.1813, 0, 0.1847], ["O", "4i", 0.2543, 0, 0.5955], ["O", "4i", 0.3157, 0, 0.0048], ["O", "4i", 0.3769, 0, 0.3991]], "relaxed_in": "r²SCAN", "starting_structure": "a guess, made by putting other elements into another crystal's structure, and relaxing or resizing it with learned potentials"}, "ground_state": {"method": "r²SCAN", "program": "dft", "energy_above_hull_meV_per_atom": 32, "band_gap_eV": 0.0, "magnetic_order": "none"}, "run_times": {"this_property": ["HSE06 single point with band energies (19 atoms, 81 k-points, bands at 8 k-points): 5.6 min on 16 vCPUs (AMD EPYC).", "HSE06 single point (19 atoms, 81 k-points): 2.7 min on 16 vCPUs (AMD EPYC).", "Together these used 2.2 vCPU-hours."]}}